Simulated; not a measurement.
{"formula": "Ca2LaMg2", "space_group": "Cmcm", "property": "Bader charges", "method": {"name": "r²SCAN, with Bader's analysis of the density", "program": "our DFT code", "known_error": "In our tests on over 100 crystals, our DFT code's and VASP's mean charges of an element differed by 0.01 e in the median, and by about 0.3 e at most, in perchlorates, where our DFT code's match a calculation with all the electrons."}, "notes": ["Sites are numbered by element in the order of the structure's list, and are given only where an element's atoms differ by 0.05 e or more.", "A Bader charge is not an oxidation state: in a salt it's usually smaller, and in an alloy it also counts how the atoms share the space.", "Our own script averages the atoms' charges, and gives any maximum of the density on a bond between two like atoms of a non-metal or metalloid to those atoms.", "Electrons between the atoms, as in an electride, count as an atom's unless the density has a maximum there.", "The remaining notes are on the crystal's structure and ground state.", "r²SCAN can give a metal moments that are too large, or that the real one lacks, and can choose the wrong order."], "caution": "The crystal's structure or ground state is in some doubt; see the notes after the results.", "structure": {"cell": {"a": 3.914, "b": 29.838, "c": 5.766}, "sites": [["Ca", "4c", 0, 0.0446, 0.25], ["Ca", "4c", 0, 0.2315, 0.25], ["La", "4c", 0, 0.8535, 0.25], ["Mg", "4c", 0, 0.4478, 0.25], ["Mg", "4c", 0, 0.6363, 0.25]], "relaxed_in": "r²SCAN", "starting_structure": "a calculated one from the Alexandria database"}, "values": {"mean_charges_e": {"Ca": 1.06, "La": 0.08, "Mg": -1.1}, "charges_of_unlike_sites_e": {"Ca1": 1.2, "Ca2": 0.92}, "mean_basin_volumes_Å3": {"Ca": 20.8, "La": 44.4, "Mg": 41.2}}, "ground_state": {"method": "r²SCAN", "program": "our DFT code", "energy_above_hull_meV_per_atom": 54, "magnetic_order": "ferromagnetic", "kind_of_order_is_decided_in_this_method": false}, "notes_on_the_results": {"notes": ["The remaining notes are on the crystal's structure and ground state.", "The magnetic order is undecided, since a rougher run with opposed spins, which are slight within the atomic spheres, ended near or below parallel spins and wasn't followed up."]}, "run_times": {"this_property": ["Our DFT code, r²SCAN single point with Bader charges (10 atoms, 480 k-points, spin-polarised): 76 s on 16 vCPUs (AMD EPYC)."]}}